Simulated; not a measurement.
{"formula": "Cu2HgSiTe3S", "space_group": "Cm", "property": "point defect", "of": {"defect": "Te vacancy", "site": ["Te", "2a", 0.6353, 0, 0.1895]}, "method": {"name": "HSE06 supercell at one k-point, with the atoms held where r²SCAN+rVV10 left them after a search in PBEsol, and corrected for its size", "program": "VASP 6.6.1, with our DFT code for the band gap and the permittivities, our DFT code for the step to the valence-band top, and pydefect 0.10.1 for the correction", "known_error": "Seven anion vacancies' levels were 0.5 eV from measured ones on average. Any check of this hybrid's levels against measurement, here or in the notes, used r²SCAN's step from the supercell's highest filled level to the valence-band top. None was repeated with the hybrid's own step, which is used here. That step is calculated in our DFT code, and is taken to be the same in VASP."}, "notes": ["Charges from +2 to −2 were calculated, in a supercell of 48 atoms whose images lie 11.0 Å apart. There, at one mean-value k-point, away from Γ, VASP relaxed 15 defect structures with PBEsol, and then, with r²SCAN+rVV10, the best at each charge that the defect held. A relaxation stops, often at its first step in the second functional, once it is predicted to gain under 4 meV more in the first or 8 meV in the second, and that gain is counted. One that runs out of steps may have up to 50 meV left. The size correction (after Kumagai and Oba) uses a static permittivity of 12.1 to 16.6 by axis, from our DFT code's perturbation theory with r²SCAN. That functional gives this crystal a direct gap of only 0.38 eV, so the permittivity is a rough one, from a coarse k-mesh that avoids the points of high symmetry. Of two sites it is on the one that is lowest at a charge of +2, by 0.21 eV in PBEsol. Its other charges were started only there, and on another site its levels may differ.", "The remaining notes are on the crystal's structure and ground state.", "r²SCAN+rVV10 puts Cu's and Ag's filled d levels too high, so such a compound's gap is typically 0.6 to 1.1 eV too narrow, and can close."], "caution": "Some of these results are doubtful; see the notes after them.", "structure": {"cell": {"a": 8.411, "b": 8.466, "c": 7.002, "beta": 125.91}, "sites": [["Cu", "4b", 0, 0.2233, 0], ["Hg", "2a", 0.5018, 0, 0.4775], ["Si", "2a", 0.0093, 0, 0.455], ["Te", "2a", 0.6353, 0, 0.1895], ["Te", "4b", 0.1296, 0.2261, 0.7465], ["S", "2a", 0.0992, 0, 0.2227]], "relaxed_in": "r²SCAN+rVV10", "starting_structure": "a calculated one from the Open Quantum Materials Database"}, "values": {"host_band_gap_eV": 0.79, "stable_charges": [0, -1], "transition_levels": [{"charges": "0/-1", "above_valence_band_eV": 0.54, "below_conduction_band_eV": 0.24}]}, "ground_state": {"method": "r²SCAN+rVV10", "program": "our DFT code", "energy_above_hull_meV_per_atom": 45, "magnetic_order": "none"}, "notes_on_the_results": {"notes": ["VASP then ran HSE06 on four of the defect's structures and on the perfect cell, with the atoms held. Those are the states that were stable in r²SCAN or might become so, and the hybrid hasn't tested any other charge. The valence-band top is the perfect cell's highest level, moved by HSE06's own step from its k-point to the true top, and the gap of 0.8 eV is HSE06's by our DFT code. These values leave out spin–orbit coupling, which narrows the ground state's gap by 0.06 eV. The step from the perfect cell's highest filled level to the valence-band top is 0.44 eV, by two HSE06 runs in our DFT code on r²SCAN+rVV10's structures: the perfect supercell at its one k-point, and the crystal's own cell on a k-mesh. Having only one k-point shifts that level, usually downwards through the exact exchange, and counting the step from it cancels that error.", "As the Fermi level rises through the gap, the defect's charge goes from 0 to −1. (0/−1) lies 0.54 eV above the valence-band top and 0.24 eV below the conduction-band bottom. No positive state was found to be stable in the gap (though the crossing (+2/0) lies only 0.10 eV inside the valence band).", "Counting from the valence-band top, the study from r²SCAN+rVV10's energies, in the same gap, has (0/−1) at 0.57 eV.", "At a charge of 0, one Hg atom nearby moves 2.4 Å, into the empty site, and then has 1 Si at 2.60 Å, 1 Cu at 2.73 Å and 1 Te at 3.15 Å. At a charge of −1, with one unpaired electron and 44% of the atoms' spin on one Si and one Hg, one Hg atom nearby moves 2.8 Å, into the empty site, and then has 1 Si at 2.70 Å and 2 Cu at 2.81 Å.", "At a charge of 0 and −1 it has in effect become Hg on Te's site beside a vacancy of Hg. No barrier to that change was calculated, so a plain vacancy may persist, with other levels. Only the nearest neighbours are listed, so longer bonds may be left out."]}, "run_times": {"this_property": ["Our DFT code, r²SCAN single point, 2 runs (8 atoms): 10 s (48 k-points) and 29 s (200 k-points) on 4 vCPUs (AMD EPYC).", "Our DFT code, r²SCAN single point with band energies (8 atoms, 120 k-points, bands at 172 k-points): 16 s on 16 vCPUs (AMD EPYC).", "Our DFT code, r²SCAN single point with band energies (8 atoms, 120 k-points, bands at 10 k-points): 18 s on 4 vCPUs (AMD EPYC).", "Our DFT code, HSE06 single point with band energies, 2 runs (8 atoms, 75 k-points): 2.0 min (bands at 2 k-points) and 2.6 min (bands at 5 k-points) on 16 vCPUs (AMD EPYC).", "Our DFT code, HSE06 single point (8 atoms, 75 k-points): 38 s on 16 vCPUs (AMD EPYC).", "Our DFT code, r²SCAN single point with band energies (8 atoms, 100 k-points, bands at 4 k-points): 21 s on 4 vCPUs (Intel Xeon Platinum 8488C).", "Our DFT code, r²SCAN DFPT permittivity and Born charges with their ground state (8 atoms, 45 k-points): 9.5 min on 4 vCPUs (Intel Xeon 6975P-C).", "Our DFT code, r²SCAN DFPT Γ-point phonons with their ground state (8 atoms, 45 k-points): 36 min on 4 vCPUs (AMD EPYC 9R45).", "pydefect, finite-size charge corrections, 18 runs: 1 to 3 s each on 4 vCPUs (AMD EPYC), summing to 46 s.", "Our DFT code, HSE06 single point of the perfect supercell for the step to the valence-band top (48 atoms, 1 k-point): 34 s on 16 vCPUs (Intel Xeon).", "Our DFT code, HSE06 single point with band edges for the step to the valence-band top (8 atoms, 125 k-points): 43 s on 16 vCPUs (Intel Xeon).", "Its runs, timed or not, include those on the perfect crystal, and the semilocal search for the defect's structures."]}}